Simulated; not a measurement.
{"formula": "Cu2PtGa", "space_group": "P4/mmm", "property": "optical response and colour of a metal", "method": {"name": "r²SCAN", "program": "dft", "known_error": "In our tests on 21 metals, its reflectance near 633 nm missed the measured one by 4 percentage points in the median, but by 19 to 28 in copper, TiN and AuAl₂, and in an earlier test by 38 in VN."}, "notes": ["The spectrum is that of independent particles, without local fields or spin–orbit coupling. The free electrons' damping isn't calculated, but taken as 0.1 eV. The transitions between bands are smeared by 0.1 eV, and their lifetimes, which would smooth peaks and dips, are left out.", "A reflectance is a flat surface's at normal incidence, and the colour is that of its mirror reflection in daylight. They and ε are means over polarisations. The film is free-standing and has that mean ε, and the sunlight is AM1.5G. The sphere is far smaller than the wavelength, and a value for a range is a mean over photon energy.", "r²SCAN puts the filled d bands of Cu too high, so any transitions from them begin too low, in a true metal by some tenths of an eV.", "The lowest plasmon is taken as the first energy at which ε₁ rises through zero with an ε₂ under 2, or under 5 if that zero is sharp. The strongest peak of energy loss can lie far higher. Over 8 eV ε₁ often grazes zero, so the plasmon can be many eV wide, and another zero could have counted. Its energy hasn't been tested against measurement."], "values": {"unscreened_plasma_energy_of_free_electrons_eV": 7.0, "least_unscreened_plasma_energy_over_polarisations_eV": 5.76, "polarisation_of_plasmon_and_onset": "across c", "lowest_plasmon_eV": 16.91, "interband_onset_eV": null, "reflectance_percent": {"450 nm": 52, "550 nm": 54, "633 nm": 60, "650 nm": 61}, "permittivity_at_633_nm": {"ε1": -7.0, "ε2": 14}, "interband_ε2": {"0.5 eV": 32, "0.75 eV": 43, "1 eV": 32, "1.25 eV": 20, "1.5 eV": 15, "2 eV": 13, "3 eV": 12, "5 eV": 6.9}, "plasmonic_quality_−ε1/ε2_at_633_nm": 0.49, "colour_CIELAB": {"L*": 79, "a*": 4, "b*": 3, "C*": 5}, "sunlight_absorbed_by_an_opaque_piece_percent": 32, "daylight_through_a_10_nm_film_percent": 32, "width_of_hyperbolic_range_eV": 0.0, "absorption_of_a_small_sphere_in_water_um2_per_um3": {"400 to 700 nm": 19, "700 to 1350 nm": 4.4}, "mean_interband_ε2_from_800_to_2500_nm": 29}, "structure": {"cell": {"a": 3.701, "c": 3.836}, "sites": [["Cu", "2e", 0, 0.5, 0.5], ["Pt", "1a", 0, 0, 0], ["Ga", "1c", 0.5, 0.5, 0]], "relaxed_in": "r²SCAN", "starting_structure": "a calculated one from the Alexandria database"}, "ground_state": {"method": "r²SCAN", "program": "dft", "energy_above_hull_meV_per_atom": 19, "magnetic_order": "none"}, "notes_on_the_results": {"notes": ["The free electrons' plasma energy is 7.00 eV (7.5 across c and 5.8 along c). The plasmon is given for light polarised across c, where the crystal conducts best. That polarisation's ε₁ first rises through zero at 4.27 eV, but with an ε₂ of 6.1 that is too damped to count as a plasmon. The lowest zero that is sharp, or has little loss, is the plasmon at 16.91 eV.", "Up to 8 eV, the mean ε₂ of the transitions between bands has local peaks of 43 at 0.8 eV and 7.7 at 5.6 eV. For light polarised across c, the ε₂ of the transitions between bands is already over 1 at 0.3 eV, the lowest energy that is looked at, so no onset is given. A clear window, in which it stays under 1 just above the plasmon, is looked for only where the plasmon lies under 5 eV.", "At 633 nm, depending on the polarisation, it reflects 62% across c and 55% along c, a contrast of 7 points.", "The absorption of a small sphere of it in water has no strong, clear peak between 0.5 and 5 eV, but rises to 55 μm² per μm³ by 5 eV. The sphere's plasmon needs ε₁ near −3.5 and a small ε₂.", "From 5.61 eV to 6.94 eV, ε₁ is negative for one polarisation and positive for another, and that is the widest of several such stretches. But to count as hyperbolic it has to be larger in size than ε₂ in both, and no such range is 0.05 eV wide. Within that stretch it comes nearest at 6.64 eV, where ε is −1.7 + 5.7i across c and 1.7 + 6.3i along c."]}, "run_times": {"this_property": ["r²SCAN single point with independent-particle optics (4 atoms, 1,134 k-points, 23 empty bands, k·p interpolation between the k-points): 5.6 min on 4 vCPUs (AMD EPYC)."]}}